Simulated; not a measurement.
{"series": "Ions by the loss of OH from Mo(OH)X, in the gas", "what_changes": "the ligand X", "about": "These values are gathered from the members' own records, and the series may have further members that aren't given here. A pair of members is compared in the methods that have both. The methods disagree on it if two put it in opposite orders, each by more than any stated margin, and it's otherwise too close to tell if one is within that margin. Signs are counted likewise. A percentage is null where the mean size is within the margin. Agreement between methods doesn't show that they're right.", "quantities": [{"quantity": "the threshold at 0 K of dissociative attachment, with the electron on what is lost, in eV", "methods_and_checks": ["A threshold is the least energy that an electron has to bring for the parts at rest, with no barrier or resonance calculated, and a negative one means that the step gives out energy. Single points in PySCF, in a triple-zeta basis with diffuse functions (quadruple zeta for CCSD(T)), on ωB97X-D3(BJ) structures, with a shared spin–orbit shift and, unless the value is vertical, zero-point energy. A member may never have been made. Each ion has the lowest form that any start reached. Other isomers weren't searched for, and may lie lower. Thresholds of attachment aren't checked against measurements."], "members": [{"member": "e⁻ + MoCp(OH) → MoCp + OH⁻ (X = Cp)", "ωB97M-V": 3.64, "PBE0-D3(BJ)": 3.65, "r²SCAN-D4": 3.61, "B2GP-PLYP-D3(BJ)": 3.78, "CCSD(T)": 3.7}, {"member": "e⁻ + MoF(OH) → MoF + OH⁻ (X = F)", "ωB97M-V": 2.46, "PBE0-D3(BJ)": 2.49, "r²SCAN-D4": 2.5, "B2GP-PLYP-D3(BJ)": 2.5, "CCSD(T)": 2.45}, {"member": "e⁻ + MoCl(OH) → MoCl + OH⁻ (X = Cl)", "ωB97M-V": 2.33, "PBE0-D3(BJ)": 2.35, "r²SCAN-D4": 2.39, "B2GP-PLYP-D3(BJ)": 2.35, "CCSD(T)": 2.31}, {"member": "e⁻ + Mo(OH)2 → Mo(OH) + OH⁻ (X = OH, hydroxo)", "ωB97M-V": 2.56, "PBE0-D3(BJ)": 2.58, "r²SCAN-D4": 2.58, "B2GP-PLYP-D3(BJ)": 2.6, "CCSD(T)": 2.55}], "agreement": {"margin": 0.05, "all methods": {"on_each_member's_sign": {"agree": 4, "disagree": 0}, "on_each_pair's_order": {"agree": 6, "disagree": 0}}, "PBE0-D3(BJ) against ωB97M-V": {"on_each_member's_sign": {"agree": 4, "disagree": 0}, "on_each_pair's_order": {"agree": 6, "disagree": 0}, "mean_difference": 0.02, "mean_absolute_difference_as_percent_of_the_mean_size": 0.7, "mean_absolute_difference_in_changes_between_members_as_percent_of_their_mean_size": 1.5}, "r²SCAN-D4 against ωB97M-V": {"on_each_member's_sign": {"agree": 4, "disagree": 0}, "on_each_pair's_order": {"agree": 6, "disagree": 0}, "mean_difference": 0.0225, "mean_absolute_difference_as_percent_of_the_mean_size": 1.4, "mean_absolute_difference_in_changes_between_members_as_percent_of_their_mean_size": 7.2}, "B2GP-PLYP-D3(BJ) against ωB97M-V": {"on_each_member's_sign": {"agree": 4, "disagree": 0}, "on_each_pair's_order": {"agree": 6, "disagree": 0}, "mean_difference": 0.06, "mean_absolute_difference_as_percent_of_the_mean_size": 2.2, "mean_absolute_difference_in_changes_between_members_as_percent_of_their_mean_size": 8.9}, "CCSD(T) against ωB97M-V": {"on_each_member's_sign": {"agree": 4, "disagree": 0}, "on_each_pair's_order": {"agree": 6, "disagree": 0}, "mean_difference": 0.005, "mean_absolute_difference_as_percent_of_the_mean_size": 0.9, "mean_absolute_difference_in_changes_between_members_as_percent_of_their_mean_size": 6.0}}}, {"quantity": "the threshold at 0 K of dissociative ionisation, in eV", "methods_and_checks": ["A threshold is the least energy that an electron has to bring for the parts at rest, with no barrier or resonance calculated, and a negative one means that the step gives out energy. Single points in PySCF, in a triple-zeta basis with diffuse functions (quadruple zeta for CCSD(T)), on ωB97X-D3(BJ) structures, with a shared spin–orbit shift and, unless the value is vertical, zero-point energy. A member may never have been made. Each ion has the lowest form that any start reached. Other isomers weren't searched for, and may lie lower. The check that follows covers only the members that are marked as within it. On 16 measured thresholds of dissociative ionisation (of halomethanes, three hydrides and three carbonyls), ωB97M-V is off by a mean of 0.25 eV (2.1%), which passes the limit of 3% that was set beforehand, as do its trends."], "members": [{"member": "e⁻ + MoCp(OH) → MoCp⁺ + OH + 2 e⁻ (X = Cp)", "ωB97M-V": 11.09, "PBE0-D3(BJ)": 11.02, "r²SCAN-D4": 11.16, "B2GP-PLYP-D3(BJ)": 11.15, "CCSD(T)": 11.25}, {"member": "e⁻ + MoF(OH) → MoF⁺ + OH + 2 e⁻ (X = F)", "ωB97M-V": 12.03, "PBE0-D3(BJ)": 12.12, "r²SCAN-D4": 12.37, "B2GP-PLYP-D3(BJ)": 12.14, "CCSD(T)": 12.24}, {"member": "e⁻ + MoCl(OH) → MoCl⁺ + OH + 2 e⁻ (X = Cl)", "ωB97M-V": 12.02, "PBE0-D3(BJ)": 12.07, "r²SCAN-D4": 12.31, "B2GP-PLYP-D3(BJ)": 12.12, "CCSD(T)": 12.23}, {"member": "e⁻ + Mo(OH)2 → Mo(OH)⁺ + OH + 2 e⁻ (X = OH, hydroxo)", "ωB97M-V": 11.66, "PBE0-D3(BJ)": 11.73, "r²SCAN-D4": 11.95, "B2GP-PLYP-D3(BJ)": 11.79, "CCSD(T)": 11.91}], "agreement": {"margin": 0.05, "all methods": {"on_each_member's_sign": {"agree": 4, "disagree": 0}, "on_each_pair's_order": {"agree": 5, "disagree": 0, "too_close_to_tell": 1}}, "PBE0-D3(BJ) against ωB97M-V": {"on_each_member's_sign": {"agree": 4, "disagree": 0}, "on_each_pair's_order": {"agree": 5, "disagree": 0, "too_close_to_tell": 1}, "mean_difference": 0.035, "mean_absolute_difference_as_percent_of_the_mean_size": 0.6, "mean_absolute_difference_in_changes_between_members_as_percent_of_their_mean_size": 15.7}, "r²SCAN-D4 against ωB97M-V": {"on_each_member's_sign": {"agree": 4, "disagree": 0}, "on_each_pair's_order": {"agree": 5, "disagree": 0, "too_close_to_tell": 1}, "mean_difference": 0.248, "mean_absolute_difference_as_percent_of_the_mean_size": 2.1, "mean_absolute_difference_in_changes_between_members_as_percent_of_their_mean_size": 25.5}, "B2GP-PLYP-D3(BJ) against ωB97M-V": {"on_each_member's_sign": {"agree": 4, "disagree": 0}, "on_each_pair's_order": {"agree": 5, "disagree": 0, "too_close_to_tell": 1}, "mean_difference": 0.1, "mean_absolute_difference_as_percent_of_the_mean_size": 0.9, "mean_absolute_difference_in_changes_between_members_as_percent_of_their_mean_size": 6.9}, "CCSD(T) against ωB97M-V": {"on_each_member's_sign": {"agree": 4, "disagree": 0}, "on_each_pair's_order": {"agree": 5, "disagree": 0, "too_close_to_tell": 1}, "mean_difference": 0.208, "mean_absolute_difference_as_percent_of_the_mean_size": 1.8, "mean_absolute_difference_in_changes_between_members_as_percent_of_their_mean_size": 8.5}}}, {"quantity": "the threshold at 0 K of dissociative attachment, with the electron on what remains, in eV", "methods_and_checks": ["A threshold is the least energy that an electron has to bring for the parts at rest, with no barrier or resonance calculated, and a negative one means that the step gives out energy. Single points in PySCF, in a triple-zeta basis with diffuse functions (quadruple zeta for CCSD(T)), on ωB97X-D3(BJ) structures, with a shared spin–orbit shift and, unless the value is vertical, zero-point energy. A member may never have been made. Each ion has the lowest form that any start reached. Other isomers weren't searched for, and may lie lower. Thresholds of attachment aren't checked against measurements."], "members": [{"member": "e⁻ + MoCp(OH) → MoCp⁻ + OH (X = Cp)", "ωB97M-V": 4.4, "PBE0-D3(BJ)": 4.26, "r²SCAN-D4": 4.16, "B2GP-PLYP-D3(BJ)": 4.57, "CCSD(T)": 4.36}, {"member": "e⁻ + MoF(OH) → MoF⁻ + OH (X = F)", "note": "The methods disagree on the spin of MoF⁻: the septet is lower in r²SCAN-D4, by up to 0.07 eV. The relaxed MoF⁻ is taken as the quintet in every method.", "ωB97M-V": 3.29, "PBE0-D3(BJ)": 3.42, "r²SCAN-D4": 3.5, "B2GP-PLYP-D3(BJ)": 3.45, "CCSD(T)": 3.29}, {"member": "e⁻ + MoCl(OH) → MoCl⁻ + OH (X = Cl)", "note": "The quintet of MoCl⁻ lies too close to its septet to be sure of its spin.", "ωB97M-V": 2.91, "PBE0-D3(BJ)": 2.79, "r²SCAN-D4": 2.83, "B2GP-PLYP-D3(BJ)": 3.01, "CCSD(T)": 2.86}, {"member": "e⁻ + Mo(OH)2 → Mo(OH)⁻ + OH (X = OH, hydroxo)", "ωB97M-V": 3.53, "PBE0-D3(BJ)": 3.65, "r²SCAN-D4": 3.7, "B2GP-PLYP-D3(BJ)": 3.69, "CCSD(T)": 3.53}], "agreement": {"margin": 0.05, "all methods": {"on_each_member's_sign": {"agree": 4, "disagree": 0}, "on_each_pair's_order": {"agree": 6, "disagree": 0}}, "PBE0-D3(BJ) against ωB97M-V": {"on_each_member's_sign": {"agree": 4, "disagree": 0}, "on_each_pair's_order": {"agree": 6, "disagree": 0}, "mean_difference": -0.0025, "mean_absolute_difference_as_percent_of_the_mean_size": 3.6, "mean_absolute_difference_in_changes_between_members_as_percent_of_their_mean_size": 22.3}, "r²SCAN-D4 against ωB97M-V": {"on_each_member's_sign": {"agree": 4, "disagree": 0}, "on_each_pair's_order": {"agree": 6, "disagree": 0}, "mean_difference": 0.015, "mean_absolute_difference_as_percent_of_the_mean_size": 5.0, "mean_absolute_difference_in_changes_between_members_as_percent_of_their_mean_size": 34.0}, "B2GP-PLYP-D3(BJ) against ωB97M-V": {"on_each_member's_sign": {"agree": 4, "disagree": 0}, "on_each_pair's_order": {"agree": 6, "disagree": 0}, "mean_difference": 0.147, "mean_absolute_difference_as_percent_of_the_mean_size": 4.2, "mean_absolute_difference_in_changes_between_members_as_percent_of_their_mean_size": 4.5}, "CCSD(T) against ωB97M-V": {"on_each_member's_sign": {"agree": 4, "disagree": 0}, "on_each_pair's_order": {"agree": 6, "disagree": 0}, "mean_difference": -0.0225, "mean_absolute_difference_as_percent_of_the_mean_size": 0.6, "mean_absolute_difference_in_changes_between_members_as_percent_of_their_mean_size": 4.0}}}]}